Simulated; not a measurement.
{"formula": "Ca2Ga2O5", "space_group": "Ima2", "property": "shifts of the vibrations at Γ with pressure", "method": {"name": "harmonic modes at Γ, from force constants by perturbation theory in r²SCAN, in cells with 2% less and more volume, with the shape and atoms relaxed", "program": "The DFT code, with our own scripts for the modes and their slopes", "known_error": "In our tests on 14 insulators without moments, half of 62 measured slopes, all under 10 cm⁻¹ per GPa, were met within 0.4, and nine in ten within 1.1."}, "notes": ["A Grüneisen parameter is −d ln ν/d ln V, and a slope is that times the frequency over the bulk modulus, both at zero pressure and 0 K.", "In our tests, two codes' Grüneisen parameters differed by up to 0.15 for lines above 170 cm⁻¹, and mostly by up to 0.4 for those from 90 to 150, and none under 90 was compared. For a line near 90 cm⁻¹ that pressure softens fast, they were −5.9 and −4.4.", "Polar modes are taken at their transverse frequencies.", "The remaining notes are on the crystal's structure and ground state.", "The gap in r²SCAN is typically 20 to 30% too narrow, by our tests."], "values": {"highest_mode_slope_cm-1_per_GPa": 6.9, "highest_mode_gruneisen_parameter": 1.33, "least_gruneisen_parameter_of_modes_from_50_cm-1": 0.79, "modes": [{"frequency_cm-1": 114, "symmetry": "B1", "allowed_in": "Raman and infrared", "gruneisen_parameter": 5.8, "slope_cm-1_per_GPa": 4.6, "kinetic_energy_and_motion": "O 62%, Ca 37%"}, {"frequency_cm-1": 128, "symmetry": "A1", "allowed_in": "Raman and infrared", "gruneisen_parameter": 1.6, "slope_cm-1_per_GPa": 1.4, "kinetic_energy_and_motion": "Ga 51%, O 26%, Ca 24%"}, {"frequency_cm-1": 148, "symmetry": "B2", "allowed_in": "Raman and infrared", "gruneisen_parameter": 1.7, "slope_cm-1_per_GPa": 1.7, "kinetic_energy_and_motion": "Ga 62%, O 24%"}, {"frequency_cm-1": 158, "symmetry": "A2", "allowed_in": "Raman", "gruneisen_parameter": 3.2, "slope_cm-1_per_GPa": 3.5, "kinetic_energy_and_motion": "Ca 76%, Ga 17%"}, {"frequency_cm-1": 159, "symmetry": "A1", "allowed_in": "Raman and infrared", "gruneisen_parameter": 1.5, "slope_cm-1_per_GPa": 1.6, "kinetic_energy_and_motion": "Ga 44%, Ca 28%, O 28%"}, {"frequency_cm-1": 164, "symmetry": "B1", "allowed_in": "Raman and infrared", "gruneisen_parameter": 3.9, "slope_cm-1_per_GPa": 4.4, "kinetic_energy_and_motion": "Ga 51%, Ca 32%, O 17%"}, {"frequency_cm-1": 164, "symmetry": "B2", "allowed_in": "Raman and infrared", "gruneisen_parameter": 2.1, "slope_cm-1_per_GPa": 2.4, "kinetic_energy_and_motion": "Ca 50%, O 28%, Ga 22%"}, {"frequency_cm-1": 175, "symmetry": "B1", "allowed_in": "Raman and infrared", "gruneisen_parameter": 4.14, "slope_cm-1_per_GPa": 5.0, "kinetic_energy_and_motion": "Ca 44%, O 35%, Ga 21%"}, {"frequency_cm-1": 178, "symmetry": "B2", "allowed_in": "Raman and infrared", "gruneisen_parameter": 1.69, "slope_cm-1_per_GPa": 2.1, "kinetic_energy_and_motion": "Ga 75%, Ca 16%"}, {"frequency_cm-1": 184, "symmetry": "A2", "allowed_in": "Raman", "gruneisen_parameter": 1.92, "slope_cm-1_per_GPa": 2.5, "kinetic_energy_and_motion": "Ca 60%, O 31%"}, {"frequency_cm-1": 185, "symmetry": "B2", "allowed_in": "Raman and infrared", "gruneisen_parameter": 1.26, "slope_cm-1_per_GPa": 1.6, "kinetic_energy_and_motion": "Ga 40%, Ca 33%, O 27%"}, {"frequency_cm-1": 192, "symmetry": "A2", "allowed_in": "Raman", "gruneisen_parameter": 1.6, "slope_cm-1_per_GPa": 2.1, "kinetic_energy_and_motion": "Ga 48%, Ca 28%, O 25%"}, {"frequency_cm-1": 199, "symmetry": "A1", "allowed_in": "Raman and infrared", "gruneisen_parameter": 2.13, "slope_cm-1_per_GPa": 2.9, "kinetic_energy_and_motion": "Ga 35%, Ca 33%, O 32%"}, {"frequency_cm-1": 200, "symmetry": "B1", "allowed_in": "Raman and infrared", "gruneisen_parameter": 1.65, "slope_cm-1_per_GPa": 2.3, "kinetic_energy_and_motion": "Ca 54%, Ga 33%"}, {"frequency_cm-1": 211, "symmetry": "B2", "allowed_in": "Raman and infrared", "gruneisen_parameter": 1.73, "slope_cm-1_per_GPa": 2.5, "kinetic_energy_and_motion": "Ca 61%, Ga 23%, O 16%"}, {"frequency_cm-1": 222, "symmetry": "B1", "allowed_in": "Raman and infrared", "gruneisen_parameter": 1.15, "slope_cm-1_per_GPa": 1.8, "kinetic_energy_and_motion": "O 81%"}, {"frequency_cm-1": 222, "symmetry": "A2", "allowed_in": "Raman", "gruneisen_parameter": 0.9, "slope_cm-1_per_GPa": 1.4, "kinetic_energy_and_motion": "Ca 54%, O 41%"}, {"frequency_cm-1": 247, "symmetry": "A2", "allowed_in": "Raman", "gruneisen_parameter": 1.24, "slope_cm-1_per_GPa": 2.1, "kinetic_energy_and_motion": "O 44%, Ca 30%, Ga 26%"}, {"frequency_cm-1": 255, "symmetry": "B1", "allowed_in": "Raman and infrared", "gruneisen_parameter": 1.61, "slope_cm-1_per_GPa": 2.8, "kinetic_energy_and_motion": "Ca 46%, Ga 42%"}, {"frequency_cm-1": 261, "symmetry": "A1", "allowed_in": "Raman and infrared", "gruneisen_parameter": 0.94, "slope_cm-1_per_GPa": 1.7, "kinetic_energy_and_motion": "O 43%, Ga 34%, Ca 23%"}, {"frequency_cm-1": 262, "symmetry": "B2", "allowed_in": "Raman and infrared", "gruneisen_parameter": 1.74, "slope_cm-1_per_GPa": 3.1, "kinetic_energy_and_motion": "Ca 67%, Ga 25%"}, {"frequency_cm-1": 269, "symmetry": "A1", "allowed_in": "Raman and infrared", "gruneisen_parameter": 1.62, "slope_cm-1_per_GPa": 3.0, "kinetic_energy_and_motion": "Ca 63%, O 35%"}, {"frequency_cm-1": 289, "symmetry": "B2", "allowed_in": "Raman and infrared", "gruneisen_parameter": 1.12, "slope_cm-1_per_GPa": 2.2, "kinetic_energy_and_motion": "Ga 40%, O 39%, Ca 21%"}, {"frequency_cm-1": 296, "symmetry": "A1", "allowed_in": "Raman and infrared", "gruneisen_parameter": 1.24, "slope_cm-1_per_GPa": 2.5, "kinetic_energy_and_motion": "O 44%, Ca 30%, Ga 26%"}, {"frequency_cm-1": 297, "symmetry": "A2", "allowed_in": "Raman", "gruneisen_parameter": 1.33, "slope_cm-1_per_GPa": 2.7, "kinetic_energy_and_motion": "O 89%"}, {"frequency_cm-1": 304, "symmetry": "A1", "allowed_in": "Raman and infrared", "gruneisen_parameter": 1.82, "slope_cm-1_per_GPa": 3.8, "kinetic_energy_and_motion": "O 75%, Ga 23%"}, {"frequency_cm-1": 314, "symmetry": "B1", "allowed_in": "Raman and infrared", "gruneisen_parameter": 1.68, "slope_cm-1_per_GPa": 3.6, "kinetic_energy_and_motion": "O 86%"}, {"frequency_cm-1": 322, "symmetry": "A2", "allowed_in": "Raman", "gruneisen_parameter": 1.77, "slope_cm-1_per_GPa": 3.9, "kinetic_energy_and_motion": "O 68%, Ga 19%"}, {"frequency_cm-1": 322, "symmetry": "A1", "allowed_in": "Raman and infrared", "gruneisen_parameter": 1.34, "slope_cm-1_per_GPa": 3.0, "kinetic_energy_and_motion": "Ca 60%, O 39%"}, {"frequency_cm-1": 325, "symmetry": "B2", "allowed_in": "Raman and infrared", "gruneisen_parameter": 2.29, "slope_cm-1_per_GPa": 5.2, "kinetic_energy_and_motion": "O 75%, Ga 21%"}, {"frequency_cm-1": 342, "symmetry": "B1", "allowed_in": "Raman and infrared", "gruneisen_parameter": 1.49, "slope_cm-1_per_GPa": 3.5, "kinetic_energy_and_motion": "O 42%, Ga 32%, Ca 26%"}, {"frequency_cm-1": 352, "symmetry": "B2", "allowed_in": "Raman and infrared", "gruneisen_parameter": 1.24, "slope_cm-1_per_GPa": 3.0, "kinetic_energy_and_motion": "O 92%"}, {"frequency_cm-1": 377, "symmetry": "B1", "allowed_in": "Raman and infrared", "gruneisen_parameter": 2.25, "slope_cm-1_per_GPa": 5.9, "kinetic_energy_and_motion": "O 67%, Ga 20%; stretches Ga–O"}, {"frequency_cm-1": 377, "symmetry": "A2", "allowed_in": "Raman", "gruneisen_parameter": 1.07, "slope_cm-1_per_GPa": 2.8, "kinetic_energy_and_motion": "Ga 49%, Ca 27%, O 23%"}, {"frequency_cm-1": 378, "symmetry": "B2", "allowed_in": "Raman and infrared", "gruneisen_parameter": 0.79, "slope_cm-1_per_GPa": 2.1, "kinetic_energy_and_motion": "O 85%"}, {"frequency_cm-1": 392, "symmetry": "A1", "allowed_in": "Raman and infrared", "gruneisen_parameter": 1.1, "slope_cm-1_per_GPa": 3.0, "kinetic_energy_and_motion": "O 75%, Ga 18%"}, {"frequency_cm-1": 405, "symmetry": "B1", "allowed_in": "Raman and infrared", "gruneisen_parameter": 2.85, "slope_cm-1_per_GPa": 8.0, "kinetic_energy_and_motion": "O 80%; stretches Ga–O"}, {"frequency_cm-1": 407, "symmetry": "A2", "allowed_in": "Raman", "gruneisen_parameter": 1.8, "slope_cm-1_per_GPa": 5.0, "kinetic_energy_and_motion": "O 88%"}, {"frequency_cm-1": 417, "symmetry": "A1", "allowed_in": "Raman and infrared", "gruneisen_parameter": 1.06, "slope_cm-1_per_GPa": 3.0, "kinetic_energy_and_motion": "O 96%"}, {"frequency_cm-1": 463, "symmetry": "B2", "allowed_in": "Raman and infrared", "gruneisen_parameter": 0.91, "slope_cm-1_per_GPa": 2.9, "kinetic_energy_and_motion": "O 84%, Ga 16%; stretches Ga–O"}, {"frequency_cm-1": 473, "symmetry": "B1", "allowed_in": "Raman and infrared", "gruneisen_parameter": 1.16, "slope_cm-1_per_GPa": 3.8, "kinetic_energy_and_motion": "O 93%"}, {"frequency_cm-1": 493, "symmetry": "A2", "allowed_in": "Raman", "gruneisen_parameter": 1.22, "slope_cm-1_per_GPa": 4.2, "kinetic_energy_and_motion": "O 99%"}, {"frequency_cm-1": 597, "symmetry": "A1", "allowed_in": "Raman and infrared", "gruneisen_parameter": 1.45, "slope_cm-1_per_GPa": 6.0, "kinetic_energy_and_motion": "O 94%; stretches Ga–O"}, {"frequency_cm-1": 602, "symmetry": "A1", "allowed_in": "Raman and infrared", "gruneisen_parameter": 1.41, "slope_cm-1_per_GPa": 5.9, "kinetic_energy_and_motion": "O 94%; stretches Ga–O"}, {"frequency_cm-1": 606, "symmetry": "B2", "allowed_in": "Raman and infrared", "gruneisen_parameter": 1.29, "slope_cm-1_per_GPa": 5.4, "kinetic_energy_and_motion": "O 90%; stretches Ga–O"}, {"frequency_cm-1": 626, "symmetry": "A2", "allowed_in": "Raman", "gruneisen_parameter": 1.57, "slope_cm-1_per_GPa": 6.8, "kinetic_energy_and_motion": "O 87%; stretches Ga–O"}, {"frequency_cm-1": 646, "symmetry": "B2", "allowed_in": "Raman and infrared", "gruneisen_parameter": 1.76, "slope_cm-1_per_GPa": 7.9, "kinetic_energy_and_motion": "O 95%; stretches Ga–O"}, {"frequency_cm-1": 683, "symmetry": "B1", "allowed_in": "Raman and infrared", "gruneisen_parameter": 1.28, "slope_cm-1_per_GPa": 6.0, "kinetic_energy_and_motion": "O 84%, Ga 16%; stretches Ga–O"}, {"frequency_cm-1": 705, "symmetry": "B2", "allowed_in": "Raman and infrared", "gruneisen_parameter": 1.0, "slope_cm-1_per_GPa": 4.9, "kinetic_energy_and_motion": "O 100%; stretches Ga–O"}, {"frequency_cm-1": 717, "symmetry": "A1", "allowed_in": "Raman and infrared", "gruneisen_parameter": 1.16, "slope_cm-1_per_GPa": 5.7, "kinetic_energy_and_motion": "O 94%; stretches Ga–O"}, {"frequency_cm-1": 754, "symmetry": "A2", "allowed_in": "Raman", "gruneisen_parameter": 1.33, "slope_cm-1_per_GPa": 6.9, "kinetic_energy_and_motion": "O 97%; stretches Ga–O"}], "bulk_modulus_GPa": 145, "percent_change_of_axes_for_1_percent_of_volume": {"a": 0.34, "b": 0.29, "c": 0.36}}, "structure": {"cell": {"a": 14.58, "b": 5.571, "c": 5.352}, "sites": [["Ca", "8c", 0.1071, 0.0276, 0], ["Ga", "4a", 0, 0, 0.4883], ["Ga", "4b", 0.25, 0.5707, 0.0353], ["O", "4b", 0.25, 0.6237, 0.3853], ["O", "8c", 0.0142, 0.7457, 0.24], ["O", "8c", 0.1411, 0.0701, 0.4578]], "relaxed_in": "r²SCAN", "starting_structure": "a calculated one from the Materials Project"}, "ground_state": {"method": "r²SCAN", "program": "dft", "energy_above_hull_meV_per_atom": 9, "magnetic_order": "none"}, "notes_on_the_results": {"notes": ["A separate calculation of its harmonic spectrum, by frozen waves, found no imaginary mode at its own wavevectors."]}, "run_times": {"this_property": ["r²SCAN relaxation in a fixed cell, 6 runs (18 atoms, 200 k-points): from 11 s (1 step) to 25 s (4 steps) on 16 vCPUs (AMD EPYC), summing to 1.8 min.", "r²SCAN DFPT Γ-point phonons with their ground state, 3 runs (18 atoms, 48 k-points): 32 to 36 s each on 16 vCPUs (AMD EPYC), summing to 1.7 min.", "Together these used 56 vCPU-minutes."]}}